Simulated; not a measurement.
{"formula": "Ca3Mg2Sb4", "space_group": "C2/m", "property": "band gap", "method": {"name": "HSE06, without phonons or spin–orbit coupling, but for the values that name the coupling", "program": "dft", "known_error": "In our tests HSE06 closed several narrow gaps, of up to 0.3 eV, and an optical one of 0.75 eV. A zero can also be false where the real crystal has a lower symmetry."}, "values": {"band_gap_eV": 0.0, "band_gap_with_spin_orbit_eV": 0.0}, "structure": {"cell": {"a": 16.514, "b": 4.586, "c": 7.404, "beta": 112.9}, "sites": [["Ca", "2a", 0, 0, 0], ["Ca", "4i", 0.1397, 0, 0.5637], ["Mg", "4i", 0.3259, 0, 0.019], ["Sb", "4i", 0.212, 0, 0.2247], ["Sb", "4i", 0.4971, 0, 0.6913]], "relaxed_in": "r²SCAN+rVV10", "starting_structure": "a calculated one from the Alexandria database"}, "ground_state": {"method": "r²SCAN+rVV10", "program": "dft", "energy_above_hull_meV_per_atom": 50, "band_gap_eV": 0.0, "band_gap_with_spin_orbit_eV": 0.0, "magnetic_order": "none"}, "notes_on_the_results": {"notes": ["The valence and conduction bands overlap, by at least 0.25 eV.", "When HSE06 is made self-consistent with spin–orbit coupling, any gap is still under 0.05 eV."]}, "run_times": {"this_property": ["HSE06 single point with band energies (9 atoms, 72 k-points, bands at 7 k-points): 26 s on 16 vCPUs (AMD EPYC).", "HSE06+SOC single point with band energies (9 atoms, 72 k-points, bands at 4 k-points): 2.5 min on 32 vCPUs (AMD EPYC).", "Together these used 86 vCPU-minutes."]}}